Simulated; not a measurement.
{"material": "amorphous La₅₇Ti₃₃Al₁₀ oxide", "family": "optical oxide films and glasses", "design": {"base": "La", "second": "Ti", "second_percent": 33, "third": "Al", "third_percent": 10, "fourth": null, "fourth_percent": 0}, "nominal_atomic_percent": {"Al": 3.75, "La": 21.39, "O": 62.48, "Ti": 12.38}, "method": "One cell of this glass, which learned potentials quenched from the melt and DFT then relaxed. One cell's values scatter about the glass's. Springs kept the hot anions from pairing. So fast a quench leaves more disorder than a real glass has, and the composition may really crystallise or unmix. VASP then calculated the cells in r²SCAN+rVV10 at one k-point, without spin. A cell counts as relaxed if no force is over 0.15 eV/Å. A learned potential proposes how the ions follow a strain or a field, and directions in which it slides are pinned. That can leave one cell's modulus a fifth too high. The moduli are Voigt's averages, an upper bound. Neighbours are counted within 1.32 times the cation's usual distance to its three nearest anions, and their means are over the cations. The mean bond length averages each kind of bond's median. The formation energy is from the elements' crystals and molecules, whose runs had their own cutoff and k-meshes, with no correction. The electrons' responses are plain r²SCAN's. The spectrum is of independent electrons on a finer mesh, with the empty bands raised by HSE06's shift. Tauc's line is fitted where α is 30,000 to 200,000 per cm, and no gap is given where it ends well below the cells' lowest transitions. The index is at 633 nm, from ε∞ in a finite field, with that spectrum's dispersion.", "check_against_measurements": {"summary": "Against measurements on dense films and bulk glasses of oxides and oxynitrides, this method's mean error, and its root-mean-square error in a change, were: density 1% low and 5% (45 cases); Young's modulus 18% low and 21% (29 cases); index 1% high and 3% (34 cases); dielectric constant κ 3% low and 37% (76 cases); Tauc gap 13% low and 23% (31 cases, and 1 with no value). Over amorphous materials of all sorts, they were 1% high and 2% for 50 bond lengths, and 1% high and 13% for 53 coordination numbers. No formation energy or thermal conductivity was compared.", "properties": {"density": {"bar": "met", "least_change_taken_as_resolved": "12%"}, "Young's modulus": {"bar": "missed, with an error in a change of 21% (23% among films), against a bar of 11% and 64% for predicting no change", "least_change_taken_as_resolved": "26%"}, "refractive index": {"bar": "missed, with an error in a change of 4.1% among films, against a bar of 3.5% and 19% for predicting no change", "least_change_taken_as_resolved": "7%"}, "dielectric constant κ": {"bar": "missed, with an error in a change of 37% (45% among films), against a bar of 15% and 90% for predicting no change", "least_change_taken_as_resolved": "57%"}, "Tauc gap": {"bar": "missed, with an error in a change of 23%, against a bar of 9% and 39% for predicting no change", "least_change_taken_as_resolved": "26%"}, "mean bond length": {"bar": "missed, with an error in a change of 2.7% among films, against a bar of 2% and 22% for predicting no change", "least_change_taken_as_resolved": "4%"}, "mean coordination number": {"bar": "missed, with an error in a change of 13% (15% among films), against a bar of 10% and 69% for predicting no change", "least_change_taken_as_resolved": "17%"}}}, "known_limit": "In the comparison with measurements, five of nine films with much La or Zr had a calculated κ of 1.6 to 1.8 times the measured one, though two of LaLuO₃ had a third too little. So a rise in κ that comes from adding either may not be real.", "atoms_in_the_cell": {"Al": 4, "La": 22, "O": 63, "Ti": 12}, "density_g_per_cm3": 5.29, "youngs_modulus_gpa": 89.308, "mean_coordination": 6.053, "mean_bond_length_angstrom": 2.279, "formation_energy_ev_per_atom": -3.616, "static_dielectric_constant": 19.182, "refractive_index": 2.061, "tauc_gap_ev": 4.857, "bulk_modulus_gpa": 92.249, "shear_modulus_gpa": 33.358, "electronic_dielectric_constant": 4.104, "hse06_gap_between_levels_at_gamma_ev": 4.777, "failures": [], "structure_from_the_learned_potential": {"cubic_cell_side_angstrom": 11.396, "positions_angstrom": {"Al": [[11.057, 7.609, 5.676], [0.049, 10.074, 4.107], [2.057, 9.857, 6.066], [0.531, 7.687, 2.438]], "La": [[2.385, 1.696, 4.355], [6.228, 2.107, 3.756], [8.236, 10.228, 4.539], [10.715, 5.648, 9.179], [0.697, 3.503, 1.098], [9.828, 1.907, 3.272], [3.701, 1.535, 0.91], [6.445, 7.408, 0.742], [5.798, 5.244, 8.882], [6.228, 1.104, 9.03], [2.334, 1.006, 8.705], [3.75, 5.4, 2.751], [8.393, 3.523, 6.65], [7.501, 11.293, 0.843], [0.408, 9.207, 8.771], [2.745, 6.461, 7.255], [2.576, 7.168, 11.11], [3.963, 9.568, 2.883], [0.556, 10.949, 1.069], [8.46, 9.495, 9.435], [8.832, 5.528, 3.138], [10.302, 1.78, 10.038]], "O": [[6.373, 0.185, 5.323], [1.066, 11.019, 5.18], [1.257, 7.119, 9.069], [10.5, 4.081, 7.449], [8.128, 5.588, 8.018], [4.471, 2.843, 5.033], [10.166, 7.579, 2.491], [1.226, 9.178, 3.1], [10.725, 4.192, 2.906], [5.556, 9.867, 1.128], [2.453, 2.535, 6.763], [4.174, 0.376, 10.208], [10.316, 9.025, 4.953], [10.188, 7.348, 7.2], [7.67, 6.538, 5.296], [6.23, 1.921, 11.325], [0.135, 1.594, 7.7], [2.078, 3.835, 3.328], [9.99, 10.377, 7.749], [8.763, 1.563, 7.945], [5.728, 10.183, 7.649], [3.658, 10.059, 5.333], [0.473, 7.997, 0.672], [10.723, 6.142, 4.754], [6.589, 7.537, 9.776], [4.31, 6.868, 4.591], [8.484, 9.099, 0.6], [4.291, 0.64, 3.005], [1.268, 8.251, 6.146], [6.266, 10.205, 10.115], [1.978, 2.429, 10.694], [7.551, 8.462, 7.465], [8.192, 3.412, 4.445], [3.631, 5.755, 9.521], [1.662, 1.364, 2.086], [7.833, 0.531, 3.009], [8.486, 0.319, 10.267], [4.136, 3.093, 9.179], [4.444, 1.015, 7.275], [6.175, 5.071, 11.253], [4.323, 4.808, 6.965], [1.401, 6.262, 2.96], [8.665, 6.365, 0.773], [6.296, 8.825, 3.827], [4.031, 8.733, 9.848], [6.249, 3.061, 7.535], [2.197, 10.279, 7.743], [1.503, 4.304, 8.582], [9.44, 0.736, 5.39], [4.113, 7.411, 1.498], [0.209, 2.949, 5.077], [6.36, 6.127, 2.902], [0.447, 11.168, 10.122], [3.005, 10.334, 0.742], [2.52, 4.848, 0.305], [10.46, 10.965, 3.006], [10.034, 7.903, 10.121], [5.006, 3.367, 1.951], [4.971, 7.335, 7.574], [7.868, 3.36, 1.828], [10.68, 4.007, 10.705], [10.51, 1.513, 0.931], [1.409, 5.03, 5.908]], "Ti": [[4.373, 3.057, 6.837], [2.762, 4.073, 9.887], [0.733, 3.468, 6.807], [4.989, 11.002, 6.268], [8.383, 7.01, 6.943], [6.053, 7.133, 4.389], [6.448, 3.544, 0.795], [5.559, 8.564, 8.653], [10.07, 0.641, 7.065], [4.5, 10.131, 10.958], [0.64, 4.84, 4.158], [9.759, 7.765, 0.633]]}}, "structure_relaxed_by_dft": {"cubic_cell_side_angstrom": 11.421, "positions_angstrom": {"Al": [[11.093, 7.631, 5.693], [0.058, 10.098, 4.124], [2.082, 9.885, 6.084], [0.533, 7.711, 2.445]], "La": [[2.407, 1.711, 4.375], [6.24, 2.096, 3.762], [8.281, 10.244, 4.483], [10.717, 5.656, 9.201], [0.696, 3.496, 1.092], [9.862, 1.9, 3.282], [3.704, 1.541, 0.93], [6.454, 7.441, 0.739], [5.807, 5.271, 8.9], [6.248, 1.106, 9.069], [2.35, 1.022, 8.732], [3.756, 5.426, 2.726], [8.407, 3.509, 6.665], [7.523, 11.329, 0.825], [0.416, 9.233, 8.784], [2.725, 6.439, 7.306], [2.554, 7.192, 11.139], [3.992, 9.596, 2.895], [0.559, 10.968, 1.079], [8.469, 9.494, 9.445], [8.858, 5.521, 3.119], [10.335, 1.766, 10.04]], "O": [[6.411, 0.151, 5.33], [1.088, 11.043, 5.187], [1.23, 7.127, 9.11], [10.516, 4.052, 7.498], [8.133, 5.597, 8.001], [4.51, 2.814, 5.081], [10.193, 7.597, 2.492], [1.231, 9.198, 3.118], [10.761, 4.191, 2.919], [5.567, 9.957, 1.147], [2.466, 2.548, 6.783], [4.188, 0.388, 10.258], [10.347, 9.053, 4.979], [10.215, 7.351, 7.214], [7.709, 6.582, 5.259], [6.254, 1.956, 11.364], [0.15, 1.58, 7.715], [2.101, 3.862, 3.363], [9.992, 10.407, 7.779], [8.801, 1.57, 7.946], [5.76, 10.2, 7.679], [3.681, 10.113, 5.351], [0.477, 8.057, 0.679], [10.771, 6.172, 4.747], [6.589, 7.533, 9.807], [4.353, 6.925, 4.522], [8.509, 9.14, 0.601], [4.286, 0.652, 3.023], [1.283, 8.275, 6.173], [6.271, 10.205, 10.151], [1.986, 2.408, 10.737], [7.547, 8.437, 7.502], [8.205, 3.398, 4.455], [3.615, 5.757, 9.556], [1.632, 1.389, 2.128], [7.858, 0.548, 2.996], [8.482, 0.314, 10.247], [4.101, 3.089, 9.168], [4.475, 1.02, 7.3], [6.161, 5.087, 11.272], [4.35, 4.824, 6.979], [1.402, 6.273, 2.945], [8.661, 6.411, 0.788], [6.373, 8.822, 3.716], [4.038, 8.747, 9.918], [6.269, 3.075, 7.599], [2.206, 10.314, 7.765], [1.496, 4.313, 8.611], [9.482, 0.715, 5.388], [4.115, 7.443, 1.473], [0.206, 2.944, 5.099], [6.382, 6.114, 2.86], [0.433, 11.171, 10.158], [3.002, 10.37, 0.769], [2.497, 4.866, 0.311], [10.466, 10.959, 3.01], [10.044, 7.914, 10.151], [5.012, 3.373, 1.973], [4.919, 7.371, 7.627], [7.885, 3.425, 1.837], [10.698, 3.996, 10.719], [10.518, 1.487, 0.917], [1.386, 5.032, 5.941]], "Ti": [[4.389, 3.063, 6.878], [2.758, 4.088, 9.91], [0.724, 3.462, 6.823], [5.023, 11.029, 6.298], [8.409, 7.019, 6.93], [6.104, 7.147, 4.327], [6.454, 3.582, 0.815], [5.563, 8.585, 8.697], [10.102, 0.634, 7.068], [4.506, 10.165, 11.006], [0.649, 4.854, 4.165], [9.775, 7.802, 0.641]]}}, "run_times": ["melt and quench on the learned potential PET-MAD-S 1.6 (with VASP's single points, to correct its pressure), 6 runs (96 to 104 atoms): 8,470 to 15,802 s each on 4 vCPUs (AMD EPYC).", "r²SCAN+rVV10 relaxation in VASP, 6 runs (96 to 104 atoms): 485 to 1,118 s each on 16 vCPUs (AMD EPYC, Intel Xeon).", "r²SCAN response to a field in VASP, 4 runs (96 to 101 atoms): 2,272 to 3,753 s each on 16 vCPUs (AMD EPYC).", "r²SCAN+rVV10 force constants in VASP, 4 runs (96 to 101 atoms): 808 to 1,814 s each on 16 vCPUs (AMD EPYC, Intel Xeon).", "r²SCAN+rVV10 elastic constants in VASP, 6 runs (96 to 104 atoms): 1,541 to 2,948 s each on 16 vCPUs (AMD EPYC, Intel Xeon).", "HSE06 levels in VASP, 4 runs (96 to 101 atoms): 325 to 611 s each on 16 vCPUs (AMD EPYC, Intel Xeon).", "r²SCAN optical spectrum in VASP, 4 runs (96 to 101 atoms): 947 to 1,651 s each on 16 vCPUs (AMD EPYC, Intel Xeon)."]}